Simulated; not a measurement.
{"formula": "YAgSeS", "space_group": "P2_1", "property": "Pockels effect", "method": {"name": "r²SCAN perturbation theory for χ⁽²⁾, the Raman tensors, the Born charges and the vibrations at Γ, in a clamped cell at 0 K and at low optical frequency", "program": "The DFT code, with our own scripts for combining those by Veithen, Gonze and Ghosez's formula", "known_error": "In our tests on three crystals whose gaps in r²SCAN are under 1.5 eV, CdSe's r was 0.9 times the measured one, GaAs's 1.4 times, and CuCl's had the wrong sign."}, "notes": ["r is in Voigt's notation, with x along a, y along b and z normal to both. Symmetry gives the entries that aren't listed, and all change sign in the inverted crystal.", "Each largest value is over all polarisations of the light and directions of the field. The field's sense, which isn't given, is the one that makes r positive, and its parts' signs follow that.", "A field E changes the refractive index n by −n³rE/2.", "The electrons' and the ions' parts are given for the six largest entries only.", "The remaining notes are on the crystal's structure and ground state.", "r²SCAN puts Cu's and Ag's filled d levels too high, so such a compound's gap is typically 0.6 to 1.1 eV too narrow, and can close."], "structure": {"cell": {"a": 4.185, "b": 6.666, "c": 6.667, "beta": 91.06}, "sites": [["Ag", "2a", 0.0009, 0, 0.2519], ["Y", "2a", 0.2267, 0.4922, 0.2648], ["Se", "2a", 0.2782, 0.1967, 0.9499], ["S", "2a", 0.261, 0.7945, 0.5489]], "relaxed_in": "r²SCAN", "starting_structure": "a calculated one from the Open Quantum Materials Database"}, "values": {"largest_r_pm_per_V": 1.31, "largest_n3r_pm_per_V": 26.9, "largest_n3r_over_the_permittivity_along_the_field_pm_per_V": 1.56, "of_the_largest_r": {"light_polarised": "at θ = 59° from z and φ = 62° from x", "field": "at θ = 43° from z and φ = 103° from x", "electrons_part_pm_per_V": 0.36, "ions_part_pm_per_V": 0.95, "clamped_permittivity_along_the_field": 17.2, "vibrations_that_give_most": [{"frequency_cm-1": 186, "part_pm_per_V": 0.39, "kinetic_energy": "64% on Se and 30% on Y"}, {"frequency_cm-1": 172, "part_pm_per_V": 0.39, "kinetic_energy": "72% on Y and 14% on Se"}, {"frequency_cm-1": 153, "part_pm_per_V": 0.38, "kinetic_energy": "65% on Se, 17% on Y and 15% on Ag"}]}, "r_pm_per_V": {"r22": 1.0, "r61": -0.81, "r43": 0.77, "r52": 0.58, "r63": 0.57, "r32": 0.41, "r41": 0.38, "r12": -0.29}, "electrons_parts_pm_per_V": {"r22": 0.8, "r61": -0.56, "r43": 0.23, "r52": -0.16, "r63": -0.16, "r32": 0.23}, "ions_parts_pm_per_V": {"r22": 0.2, "r61": -0.26, "r43": 0.54, "r52": 0.74, "r63": 0.73, "r32": 0.18}, "refractive_indices_for_light_polarised": {"at θ = 86° from z and φ = 0° from x": 2.637, "at θ = 4° from z and φ = 180° from x": 2.758, "along b": 2.766}}, "ground_state": {"method": "r²SCAN", "program": "dft", "energy_above_hull_meV_per_atom": 20, "magnetic_order": "none"}, "notes_on_the_results": {"notes": ["The electrons' response keeps r²SCAN's own gap, which is about 1.4 eV on its k-mesh, though a mesh can miss the band edges. The cell is clamped, as above its acoustic resonances, so the part that a piezoelectric strain adds is left out.", "The product n³r is largest for about the same light and field as r.", "The ratio of n³r to the clamped permittivity along the field is largest for about the same light and field as r."]}, "run_times": {"this_property": ["r²SCAN DFPT Raman tensors and χ⁽²⁾ with their ground state (8 atoms, 96 k-points, 324-point k-mesh for the density and further k-points of its own for the field's response): 10 min on 16 vCPUs (AMD EPYC).", "r²SCAN DFPT Γ-point phonons, permittivity and Born charges with their ground state (8 atoms, 128 k-points, further k-points of its own for the field's response): 47 s on 16 vCPUs (AMD EPYC).", "Together these used 3.0 vCPU-hours."]}}